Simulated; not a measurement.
{"formula": "V4CoIr5", "space_group": "P4/mmm", "property": "relaxed structure and formation energy", "method": {"name": "r²SCAN", "program": "dft", "known_error": "On magnetic metals in our tests, it missed measured formation enthalpies by 0.08 eV per atom and volumes by 2% on average. Its competing phases and elements may have used any of our builds. Put on one zero, their energies agreed within 0.13 meV per atom in nine of ten, but about one magnetic run in fifty ended in another state."}, "notes": ["A learned potential took the relaxation's first steps, and DFT finished it. No distortion of lower symmetry was looked for, except any that an order of spins or orbitals brings, so the crystal may be unstable against one.", "The values with spin–orbit coupling rest on a further run, with no atom moved and the spins started along c. All the others leave it out.", "The hull is built from a list of measured and predicted phases of these elements, in the same method. Most of those were relaxed by a learned potential and then loosely by DFT, which in a few left the potential's cell as it was.", "In our tests the cohesive energies of 22 transition metals missed by 0.4 eV per atom on average, and a compound carries its elements' errors in proportion.", "The states at the Fermi level are averaged over about 0.1 eV.", "A label such as V1 counts that element's sites, in the structure's order.", "The formation energy is relative to bcc V, ferromagnetic fcc Co (lower in r²SCAN than its usual form) and fcc Ir.", "Our list of phases has no other structure of this formula, so none was compared.", "r²SCAN puts the magnetic metals Cr, Fe and Co too low in energy beside many of their compounds, so one that has been made can seem unstable, most of all where that element is among its competing phases. In our tests, the formation energies of CoSb, Co₂P, Zr₂Co, HfCo₂, FeGe, FeSi and Cr₃Si lay about 0.1 to 0.2 eV per atom above measured ones, but those of Pt's alloys with Cr or Fe (CrPt₃, FePt, FePt₃ and Fe₃Pt) lay about as far below.", "r²SCAN can give a metal moments that are too large, or that the real one lacks, and can choose the wrong order."], "caution": "Some of these results are doubtful; see the notes after them.", "structure": {"cell": {"a": 2.733, "c": 18.065}, "sites": [["V", "2g", 0, 0, 0.1972], ["V", "2g", 0, 0, 0.3993], ["Co", "1a", 0, 0, 0], ["Ir", "1d", 0.5, 0.5, 0.5], ["Ir", "2h", 0.5, 0.5, 0.0982], ["Ir", "2h", 0.5, 0.5, 0.2987]], "relaxed_in": "r²SCAN", "before_relaxation": {"source": "a calculated one from the Alexandria database", "space_group": "P4/mmm", "cell": {"a": 2.734, "c": 18.362}, "sites": [["V", "2g", 0, 0, 0.1975], ["V", "2g", 0, 0, 0.3992], ["Co", "1a", 0, 0, 0], ["Ir", "1d", 0.5, 0.5, 0.5], ["Ir", "2h", 0.5, 0.5, 0.097], ["Ir", "2h", 0.5, 0.5, 0.2982]]}}, "values": {"formation_energy_eV_per_atom": -0.435, "energy_above_hull_meV_per_atom": 99, "cohesive_energy_eV_per_atom": 6.34, "band_gap_eV": 0.0, "states_at_fermi_level_per_eV_per_atom": 0.97, "unenhanced_sommerfeld_coefficient_mJ_per_K2_per_mol_of_atoms": 2.29, "density_g_per_cm3": 15.06, "volume_Å3_per_atom": 13.49, "magnetic_order": "ferromagnetic", "kind_of_order_is_decided_in_this_method": false, "net_moment_μB_per_formula_unit": 2.6, "formation_energy_with_spin_orbit_eV_per_atom": -0.436, "band_gap_with_spin_orbit_eV": 0.0, "states_at_fermi_level_with_spin_orbit_per_eV_per_atom": 1.01, "dimensions_of_bonding": 3, "is_polar": false, "nearest_neighbours_Å": {"Co–Ir": 2.62, "V–Ir": 2.63}, "neighbours": {"V1": "8 Ir (4 at 2.63 and 4 at 2.66 Å) and 4 V at 2.73 Å [cuboctahedron]", "V2": "8 Ir at 2.65 Å and 4 V at 2.73 Å [cuboctahedron]", "Co": "8 Ir at 2.62 Å and 4 Co at 2.73 Å [cuboctahedron]", "Ir1": "8 V at 2.65 Å and 4 Ir at 2.73 Å [cuboctahedron]", "Ir2": "4 Co at 2.62 Å, 4 V at 2.63 Å and 4 Ir at 2.73 Å [cuboctahedron]", "Ir3": "8 V (4 at 2.65 and 4 at 2.66 Å) and 4 Ir at 2.73 Å [cuboctahedron]"}, "shortest_distances_of_other_pairs_Å": {"V–Co": 3.56}, "lowest_mixture_of_other_formulas": [{"formula": "VIr", "space_group": "Cmmm", "share_of_atoms": 0.7, "formation_energy_eV_per_atom": -0.605, "structure_is_from": "the Materials Project"}, {"formula": "VIr3", "space_group": "P6_3/mmc", "share_of_atoms": 0.2, "formation_energy_eV_per_atom": -0.554, "structure_is_from": "the Materials Project"}, {"formula": "Co", "share_of_atoms": 0.1}], "energy_above_that_mixture_meV_per_atom": 99}, "notes_on_the_results": {"notes": ["The VIr₃ in the mixture lies 19 meV per atom below a measured form, which is in space group Pm-3m (COD 1538096).", "The magnetic order is undecided, since the lowest states are too close to rank with confidence."]}, "run_times": {"relaxation_and_ground_state": ["The learned potential PET-OMat, first guess at the structure, which DFT may not use (10 atoms): 12 s on 4 vCPUs (AMD EPYC).", "r²SCAN single point, 6 runs (10 atoms): from 10 s (72 k-points, spin-polarised) to 39 s (676 k-points, spin-polarised) on 4 vCPUs (Intel Xeon), summing to 2.2 min.", "r²SCAN single point, 11 runs (spin-polarised): from 10 s (20 atoms, 196 k-points, light settings) to 2.2 min (40 atoms, 256 k-points) on 16 vCPUs, summing to 8.8 min.", "r²SCAN relaxation, 3 runs (spin-polarised): from 16 s (10 atoms, 288 k-points, 5 steps) to 3.9 min (40 atoms, 84 k-points, 10 steps) on 16 vCPUs (AMD EPYC), summing to 4.5 min.", "r²SCAN single point with band energies (10 atoms, 1,024 k-points, bands at 198 k-points, spin-polarised): 27 s on 16 vCPUs (AMD EPYC).", "r²SCAN single point with density of states (10 atoms, 162 k-points, 1,296-point k-mesh for the density of states, spin-polarised): 12 s on 16 vCPUs (AMD EPYC).", "r²SCAN+SOC single point with density of states (10 atoms, 162 k-points, 1,296-point k-mesh for the density of states): 54 s on 16 vCPUs (Intel Xeon).", "Together these used 4.1 vCPU-hours."]}}